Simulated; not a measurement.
{"formula": "GeSi2O6", "space_group": "C2/c", "property": "doping limits", "method": {"name": "r²SCAN supercells of the charged native defects, at one k-point, corrected for their size, and set against HSE06's band edges", "program": "VASP 6.6.1, with our DFT code for the band edges and the permittivity, and pydefect 0.10.1 for the correction", "known_error": "Where two crystals' limits differed by 0.75 eV or more, the one with the lower value had reached the higher measured carrier density in 26 of 26 p-type pairs, mostly against three oxides, and 36 of 47 n-type ones, and in wide gaps the limits can be too hopeful by 0.7 eV or more."}, "notes": ["The limits are from vacancies of Ge, Si and O; interstitial Ge, Si and O; the antisites O on Si, O on Ge, Si on O, Ge on O and Ge on Si. Net charges are in brackets, with any spin. With its electrons paired, each is taken at its usual charges, or, if it has none, at growing charges of both signs, up to one that is too great for it, and beyond 4 only as far as its ions' full charges lead. Unpaired electrons are tried where one of those states has a level for them. A listed state needn't be the defect's stable one anywhere in the gap, and at a high charge may include carriers that the host traps beside it. The supercell has 72 atoms, and its images lie 10.5 Å apart. There, at one mean-value k-point, away from Γ, VASP relaxed 122 defect structures with PBEsol, and then, with r²SCAN, each defect's best at each charge that it held. A relaxation stops, often at its first step in the second functional, once it is predicted to gain under 4 meV more in the first or 8 meV in the second, and that gain is counted. One that runs out of steps may have up to 50 meV left. The size correction (after Kumagai and Oba) uses a static permittivity of 3.7 to 5.1 by axis.", "A limit is the Fermi level at which the first of these native defects costs nothing, and says nothing of whether a dopant dissolves or is shallow.", "The remaining notes are on the crystal's structure and ground state.", "The gap in r²SCAN is typically 20 to 30% too narrow, by our tests."], "caution": "Some of these results are doubtful; see the notes after them.", "values": {"host_band_gap_eV": 6.63, "p_type_limit_above_valence_band_eV": 0.75, "n_type_limit_below_conduction_band_eV": 0.37, "growth_for_these_limits": "the best for each doping", "are_only_lower_bounds": true}, "structure": {"cell": {"a": 10.458, "b": 10.718, "c": 5.202, "beta": 120.38}, "sites": [["Ge", "4e", 0, 0.2088, 0.25], ["Si", "8f", 0.2117, 0.4201, 0.2928], ["O", "8f", 0.1145, 0.1161, 0.5543], ["O", "8f", 0.1092, 0.297, 0.1539], ["O", "8f", 0.1745, 0.4807, 0.5319]], "relaxed_in": "r²SCAN", "starting_structure": "a calculated one from the Alexandria database"}, "ground_state": {"method": "r²SCAN", "program": "our DFT code", "energy_above_hull_meV_per_atom": 42, "magnetic_order": "none"}, "notes_on_the_results": {"notes": ["Aligned by the mean electrostatic potential, HSE06's valence-band top lies 0.87 eV below r²SCAN's, and its conduction-band bottom 0.35 eV above r²SCAN's, whose gap is 5.41 eV with the supercell's settings. The chemical potentials are bounded by the crystal's competing phases, calculated in our DFT code with r²SCAN at 0 K, and by O₂ at 1000 K and 1 bar, with free energies from CODATA and the NIST-JANAF tables. Any lower form of its own formula is ignored. These energies put the crystal 42 meV per atom above its competing phases of other formulas, so it is taken as level with them, which narrows the chemical potentials' range or fixes them.", "p-type limit: 0.75 eV, counted from the valence-band top into the gap. With the Fermi level there, the O vacancy (2+) costs nothing. This is with chemical potentials, counted from the elements at 0 K, of −3.25 eV for Ge, −6.86 eV for Si and −1.10 eV for O, in equilibrium with O₂ gas at 1000 K and 1 bar, solid GeO₂ from the Materials Project and solid SiO₂ from the Materials Project.", "In that growth, with the Fermi level at the valence-band top, the formation energies, in the order in which the donors would pin it, are −1.49 eV for the O vacancy (2+), −0.49 eV for interstitial Ge (2+), −0.07 eV for Ge on O (4+), 0.35 eV for interstitial Ge (3+, spin 1/2), 0.85 eV for interstitial Ge (4+), 0.76 eV for Ge on O (3+, spin 1/2), 1.46 eV for interstitial Si (3+, spin 1/2), 2.02 eV for interstitial Si (4+), 3.49 eV for Si on O (4+), 4.81 eV for Si on O (5+, spin 1/2), 6.66 eV for Si on O (6+), 2.36 eV for Ge on O (2+), 1.44 eV for the O vacancy (+, spin 1/2), 5.00 eV for Si on O (3+, spin 1/2), 2.77 eV for interstitial Ge (+, spin 1/2), 6.21 eV for Si on O (2+), 8.54 eV for O on Si (2+), 9.29 eV for O on Ge (2+), 6.22 eV for Ge on O (+, spin 1/2), 8.20 eV for O on Si (+, spin 1/2), 8.20 eV for O on Ge (+, spin 1/2) and 9.35 eV for Si on O (+, spin 1/2). Where a defect costs more at a greater charge, by these energies it never takes that charge with the Fermi level in the gap. For a lower form of interstitial Si (4+), a lower form of Si on O (2+) and a lower form of Si on O (6+) there is only a rough estimate from PBEsol, by which each would pin the Fermi level later. Around the O vacancy (2+), one Si atom nearby moves 1.2 Å away from the site, and then has 4 O at 1.58 to 1.85 Å.", "n-type limit: 0.37 eV, counted from the conduction-band bottom into the gap. With the Fermi level there, interstitial O (2−) and Ge on Si (2−) cost nothing. This is with chemical potentials, counted from the elements at 0 K, of −0.34 eV for Ge, −3.95 eV for Si and −2.56 eV for O, in equilibrium with solid GeO₂ from the Materials Project and solid SiO₂ from the Materials Project.", "In that growth, with the Fermi level at the conduction-band bottom, the formation energies, in the order in which the acceptors would pin it, are −0.73 eV for interstitial O (2−), −0.73 eV for Ge on Si (2−), 2.47 eV for the Si vacancy (4−), 0.71 eV for Ge on Si (−, spin 1/2), 2.49 eV for the Si vacancy (3−, spin 1/2), 1.97 eV for Ge on O (2−), 4.13 eV for the Ge vacancy (4−), 5.59 eV for O on Si (4−), 6.29 eV for Ge on O (4−), 1.60 eV for interstitial O (−, spin 1/2), 5.16 eV for Ge on O (3−, spin 1/2), 2.52 eV for Ge on O (−, spin 1/2), 10.84 eV for Si on O (4−), 5.85 eV for Si on O (2−), 8.82 eV for Si on O (3−, spin 1/2), 7.39 eV for O on Ge (2−), 6.45 eV for Si on O (−, spin 1/2) and 9.61 eV for O on Ge (−, spin 1/2). Where a defect costs more at a greater charge, by these energies it never takes that charge with the Fermi level in the gap. For the Ge vacancy (3−), O on Si (2−), O on Si (6−), O on Ge (4−), a lower form of Si on O (2−), a lower form of Si on O (4−), a lower form of Ge on O (2−) and a lower form of Ge on O (4−) there is only a rough estimate from PBEsol, by which each would pin the Fermi level later. Interstitial O (2−) has 1 Si at 1.82 Å and 2 Ge at 1.95 to 2.08 Å.", "HSE06 often falls short in a gap this wide. DD-RSH-CAM, a hybrid whose exact exchange follows the crystal's screening in r²SCAN, puts the band edges 9.8 eV apart, by our DFT code and without spin–orbit coupling. In oxides that is often 0.5 eV or more too wide. With its edges in place of HSE06's, the same defects would give a p-type limit of 2.95 eV and an n-type limit of 1.36 eV. That can't be trusted across so large a difference, but the limits from HSE06 are probably too hopeful.", "O on Si (4+), O on Si (3+), O on Ge (4+), O on Ge (3+), Ge on O (6+) and Ge on O (5+) are left out, since each doesn't hold that charge here, and takes electrons from the valence band or from distant atoms. O on Ge (6−) is left out, since it doesn't hold that charge here, and gives electrons to the conduction band or to distant atoms. O on Si (3−) is left out, since it gave no energy, so a limit may in truth lie deeper in the gap. Whether a defect holds a charge was tested only in PBEsol or r²SCAN, so a state that is left out might be held with the Fermi level between r²SCAN's band edge and HSE06's. The p-type limit lies beyond r²SCAN's own band edge, so such a state could pin the Fermi level sooner. A hole or an electron in a wide orbital that is made of a band's own states is taken to move with that band's edge from r²SCAN to HSE06. The formation energies above include that change, which is 0.69 eV for Si on O (4−), 0.35 eV for Si on O (3−, spin 1/2), 0.35 eV for Ge on O (3−, spin 1/2) and 0.35 eV for Ge on Si (−, spin 1/2).", "A self-trapped electron in the perfect crystal, which isn't counted here, costs nothing with the Fermi level 0.81 eV below the conduction-band bottom, so by this method it pins the Fermi level there first.", "The remaining notes are on the crystal's structure and ground state.", "The crystal's relaxation moved far from the starting structure."]}, "run_times": {"this_property": ["Our DFT code, r²SCAN single point (18 atoms, 45 k-points): 8 s on 4 vCPUs (Intel Xeon 6975P-C).", "Our DFT code, HSE06 single point (18 atoms, 24 k-points): 36 s on 16 vCPUs (AMD EPYC).", "Our DFT code, r²SCAN single point with band energies (18 atoms, 90 k-points, bands at 4 k-points): 16 s on 4 vCPUs (AMD EPYC).", "Our DFT code, r²SCAN DFPT Γ-point phonons, permittivity and Born charges with their ground state (18 atoms, 45 k-points, further k-points of its own for the field's response): 29 s on 16 vCPUs (AMD EPYC).", "pydefect, finite-size charge corrections, 161 runs: 2 to 4 s each on 4 vCPUs, summing to 5.8 min.", "Our DFT code, r²SCAN DFPT permittivity and Born charges with their ground state (18 atoms, 45 k-points, further k-points of its own for the field's response): 19 s on 16 vCPUs (AMD EPYC).", "Our DFT code, RPA@r²SCAN dielectric matrix at one q-point with its ground state (18 atoms, 3 k-points, 1,049 empty bands, 150 eV screening cutoff): 31 s on 16 vCPUs (Intel Xeon).", "Our DFT code, DD-RSH-CAM single point (18 atoms, 24 k-points): 40 s on 16 vCPUs (Intel Xeon).", "Its runs, timed or not, include those on the perfect crystal, and any on an element, but not those behind its hull of competing phases."]}}